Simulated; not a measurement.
{"material": "amorphous Al₅₇Si₂₃Y₂₀ oxide", "family": "amorphous high-κ oxides", "design": {"base": "Al", "second": "Y", "second_percent": 20, "third": "Si", "third_percent": 23, "fourth": null, "fourth_percent": 0, "nitrogen": 0}, "nominal_atomic_percent": {"Al": 21.8, "O": 61.76, "Si": 8.8, "Y": 7.65}, "method": "One cell of this glass, which learned potentials quenched from the melt and DFT then relaxed. One cell's values scatter about the glass's. Springs kept the hot anions from pairing. So fast a quench leaves more disorder than a real glass has, and the composition may really crystallise or unmix. VASP then calculated the cells in r²SCAN+rVV10 at one k-point, without spin. A cell counts as relaxed if no force is over 0.15 eV/Å. A learned potential proposes how the ions follow a strain or a field, and directions in which it slides are pinned. That can leave one cell's modulus a fifth too high. The moduli are Voigt's averages, an upper bound. Neighbours are counted within 1.32 times the cation's usual distance to its three nearest anions, and their means are over the cations. The mean bond length averages each kind of bond's median. The formation energy is from the elements' crystals and molecules, whose runs had their own cutoff and k-meshes, with no correction. The electrons' responses are plain r²SCAN's. The spectrum is of independent electrons on a finer mesh, with the empty bands raised by HSE06's shift. Tauc's line is fitted where α is 30,000 to 200,000 per cm, and no gap is given where it ends well below the cells' lowest transitions. The index is at 633 nm, from ε∞ in a finite field, with that spectrum's dispersion.", "check_against_measurements": {"summary": "Against measurements on dense films and bulk glasses of oxides and oxynitrides, this method's mean error, and its root-mean-square error in a change, were: density 1% low and 5% (45 cases); Young's modulus 18% low and 21% (29 cases); index 1% high and 3% (34 cases); dielectric constant κ 3% low and 37% (76 cases); Tauc gap 13% low and 23% (31 cases, and 1 with no value). Over amorphous materials of all sorts, they were 1% high and 2% for 50 bond lengths, and 1% high and 13% for 53 coordination numbers. No formation energy or thermal conductivity was compared.", "properties": {"density": {"bar": "met", "least_change_taken_as_resolved": "12%"}, "Young's modulus": {"bar": "missed, with an error in a change of 21% (23% among films), against a bar of 11% and 64% for predicting no change", "least_change_taken_as_resolved": "26%"}, "refractive index": {"bar": "missed, with an error in a change of 4.1% among films, against a bar of 3.5% and 19% for predicting no change", "least_change_taken_as_resolved": "7%"}, "dielectric constant κ": {"bar": "missed, with an error in a change of 37% (45% among films), against a bar of 15% and 90% for predicting no change", "least_change_taken_as_resolved": "57%"}, "Tauc gap": {"bar": "missed, with an error in a change of 23%, against a bar of 9% and 39% for predicting no change", "least_change_taken_as_resolved": "26%"}, "mean bond length": {"bar": "missed, with an error in a change of 2.7% among films, against a bar of 2% and 22% for predicting no change", "least_change_taken_as_resolved": "4%"}, "mean coordination number": {"bar": "missed, with an error in a change of 13% (15% among films), against a bar of 10% and 69% for predicting no change", "least_change_taken_as_resolved": "17%"}}}, "atoms_in_the_cell": {"Al": 23, "O": 63, "Si": 9, "Y": 7}, "density_g_per_cm3": 3.231, "youngs_modulus_gpa": 114.649, "mean_coordination": 4.692, "mean_bond_length_angstrom": 1.899, "formation_energy_ev_per_atom": -3.235, "static_dielectric_constant": 7.435, "refractive_index": 1.668, "tauc_gap_ev": 5.701, "bulk_modulus_gpa": 83.481, "shear_modulus_gpa": 45.098, "electronic_dielectric_constant": 2.737, "hse06_gap_between_levels_at_gamma_ev": 5.081, "failures": [], "structure_from_the_learned_potential": {"cubic_cell_side_angstrom": 10.887, "positions_angstrom": {"Al": [[4.766, 5.54, 2.811], [2.86, 8.099, 2.664], [3.054, 7.915, 9.536], [10.117, 10.88, 9.075], [0.394, 5.987, 4.751], [0.488, 10.078, 3.688], [4.432, 10.595, 8.42], [5.12, 1.117, 10.562], [2.345, 5.837, 0.54], [5.599, 9.353, 1.261], [3.815, 5.095, 9.13], [7.022, 6.778, 0.865], [7.555, 7.246, 6.012], [7.695, 3.804, 10.741], [1.093, 1.649, 2.048], [5.823, 8.112, 3.999], [4.683, 2.811, 7.946], [4.582, 7.718, 7.04], [3.005, 3.259, 0.832], [8.423, 8.392, 2.826], [2.103, 4.027, 3.299], [2.752, 1.634, 4.163], [9.692, 10.72, 1.265]], "O": [[6.305, 5.753, 2.109], [1.761, 0.231, 1.099], [9.322, 3.683, 0.711], [5.94, 0.538, 9.112], [9.743, 3.613, 6.968], [6.042, 2.639, 6.862], [3.689, 6.524, 10.39], [8.163, 3.215, 4.94], [5.603, 0.348, 1.239], [2.442, 3.197, 4.871], [4.808, 4.522, 4.261], [6.127, 8.127, 0.174], [7.242, 7.63, 7.917], [3.264, 4.791, 1.866], [6.689, 8.961, 2.596], [6.706, 2.359, 0.239], [8.132, 3.725, 9.016], [8.04, 0.141, 1.023], [3.711, 1.318, 8.032], [1.815, 9.018, 3.63], [10.232, 1.267, 2.058], [8.771, 9.922, 8.283], [9.947, 4.851, 4.607], [0.76, 0.638, 8.678], [9.114, 8.078, 6.591], [1.902, 6.95, 8.623], [3.029, 7.356, 6.253], [0.56, 3.42, 2.761], [10.746, 3.502, 9.365], [5.27, 10.339, 6.827], [7.938, 5.505, 6.375], [4.293, 1.134, 4.793], [5.781, 7.478, 5.76], [7.25, 2.124, 2.737], [1.96, 8.941, 10.45], [10.323, 10.07, 5.118], [2.639, 4.37, 10.309], [4.074, 8.797, 8.381], [7.721, 7.693, 4.314], [4.351, 7.22, 3.234], [0.968, 5.884, 6.431], [6.753, 0.54, 5.169], [9.957, 9.442, 2.492], [3.213, 3.888, 7.748], [4.864, 9.539, 4.348], [1.131, 2.753, 0.471], [10.202, 10.047, 10.643], [1.834, 7.205, 1.517], [1.907, 5.613, 4.009], [4.694, 6.117, 7.839], [9.592, 7.545, 9.309], [5.278, 3.986, 9.174], [3.865, 10.628, 10.229], [3.813, 2.204, 10.674], [1.295, 0.792, 3.715], [3.755, 9.28, 1.506], [8.677, 7.351, 1.423], [7.277, 5.487, 10.572], [10.536, 7.526, 4.545], [0.708, 8.539, 6.853], [0.471, 5.43, 0.332], [9.133, 1.47, 8.519], [2.852, 2.398, 2.455]], "Si": [[1.615, 7.224, 7.08], [2.744, 10.08, 0.417], [8.707, 8.297, 8.243], [6.996, 1.242, 1.432], [10.864, 3.913, 0.098], [9.473, 3.045, 8.446], [8.933, 4.355, 5.771], [5.265, 10.76, 5.247], [10.428, 8.613, 5.724]], "Y": [[2.001, 2.23, 9.085], [3.248, 5.045, 5.828], [10.653, 7.811, 0.336], [6.075, 2.692, 4.632], [9.367, 3.089, 3.0], [6.765, 5.469, 8.46], [7.238, 0.697, 7.386]]}}, "structure_relaxed_by_dft": {"cubic_cell_side_angstrom": 10.876, "positions_angstrom": {"Al": [[4.757, 5.533, 2.8], [2.858, 8.095, 2.667], [3.054, 7.91, 9.531], [10.11, 10.86, 9.064], [0.396, 5.985, 4.746], [0.478, 10.073, 3.689], [4.438, 10.581, 8.409], [5.125, 1.119, 10.551], [2.34, 5.831, 0.54], [5.592, 9.346, 1.263], [3.81, 5.085, 9.129], [7.02, 6.773, 0.846], [7.539, 7.232, 6.005], [7.676, 3.806, 10.726], [1.093, 1.653, 2.047], [5.825, 8.098, 3.993], [4.683, 2.804, 7.951], [4.57, 7.704, 7.028], [3.001, 3.255, 0.831], [8.418, 8.375, 2.826], [2.105, 4.025, 3.306], [2.749, 1.631, 4.166], [9.681, 10.703, 1.259]], "O": [[6.292, 5.728, 2.076], [1.769, 0.243, 1.099], [9.305, 3.668, 0.701], [5.944, 0.555, 9.095], [9.746, 3.606, 6.953], [6.033, 2.66, 6.853], [3.69, 6.517, 10.378], [8.148, 3.209, 4.938], [5.599, 0.346, 1.246], [2.439, 3.192, 4.879], [4.793, 4.522, 4.252], [6.124, 8.129, 0.168], [7.22, 7.615, 7.909], [3.255, 4.787, 1.868], [6.691, 8.952, 2.589], [6.688, 2.362, 0.238], [8.124, 3.713, 9.003], [8.035, 0.152, 0.999], [3.709, 1.311, 8.022], [1.805, 9.013, 3.627], [10.225, 1.261, 2.05], [8.755, 9.916, 8.28], [9.939, 4.851, 4.596], [0.772, 0.616, 8.677], [9.087, 8.079, 6.584], [1.893, 6.944, 8.631], [3.009, 7.353, 6.252], [0.56, 3.419, 2.759], [10.744, 3.503, 9.353], [5.273, 10.334, 6.82], [7.935, 5.497, 6.367], [4.296, 1.135, 4.786], [5.766, 7.463, 5.75], [7.237, 2.128, 2.739], [1.963, 8.943, 10.437], [10.304, 10.072, 5.121], [2.631, 4.368, 10.303], [4.062, 8.789, 8.365], [7.711, 7.677, 4.307], [4.352, 7.213, 3.222], [0.948, 5.878, 6.432], [6.762, 0.544, 5.166], [9.934, 9.441, 2.506], [3.21, 3.881, 7.75], [4.876, 9.531, 4.336], [1.126, 2.748, 0.476], [10.197, 10.026, 10.63], [1.837, 7.202, 1.514], [1.913, 5.613, 4.009], [4.675, 6.103, 7.825], [9.588, 7.53, 9.287], [5.275, 3.98, 9.182], [3.885, 10.607, 10.221], [3.813, 2.196, 10.673], [1.292, 0.793, 3.711], [3.754, 9.273, 1.514], [8.672, 7.334, 1.422], [7.286, 5.495, 10.536], [10.521, 7.522, 4.547], [0.688, 8.532, 6.866], [0.469, 5.425, 0.338], [9.145, 1.465, 8.506], [2.848, 2.402, 2.462]], "Si": [[1.598, 7.215, 7.087], [2.751, 10.077, 0.42], [8.684, 8.289, 8.236], [6.989, 1.244, 1.431], [10.846, 3.907, 0.1], [9.47, 3.046, 8.434], [8.928, 4.35, 5.761], [5.27, 10.752, 5.238], [10.407, 8.61, 5.727]], "Y": [[1.995, 2.213, 9.076], [3.243, 5.037, 5.838], [10.651, 7.795, 0.315], [6.064, 2.701, 4.626], [9.36, 3.078, 3.008], [6.75, 5.445, 8.427], [7.244, 0.715, 7.373]]}}, "run_times": ["melt and quench on the learned potential PET-MAD-S 1.6 (with VASP's single points, to correct its pressure), 6 runs (102 atoms): 3,258 to 7,300 s each on 4 vCPUs (AMD EPYC, Intel Xeon).", "r²SCAN+rVV10 relaxation in VASP, 6 runs (102 atoms): 217 to 448 s each on 16 vCPUs (AMD EPYC, Intel Xeon).", "r²SCAN response to a field in VASP, 4 runs (102 atoms): 599 to 2,600 s each on 16 vCPUs (AMD EPYC, Intel Xeon).", "r²SCAN+rVV10 force constants in VASP, 4 runs (102 atoms): 363 to 792 s each on 16 vCPUs (AMD EPYC, Intel Xeon).", "r²SCAN+rVV10 elastic constants in VASP, 6 runs (102 atoms): 935 to 3,089 s each on 16 vCPUs (AMD EPYC, Intel Xeon).", "HSE06 levels in VASP, 4 runs (102 atoms): 188 to 317 s each on 16 vCPUs (AMD EPYC).", "r²SCAN optical spectrum in VASP, 4 runs (102 atoms): 356 to 811 s each on 16 vCPUs (AMD EPYC, Intel Xeon).", "r²SCAN response to a field in VASP (again, by damped steps, as the Born charges had missed their sum rule) (102 atoms): 2,146 s on 16 vCPUs (AMD EPYC)."]}